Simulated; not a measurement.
{"formula": "Sc4CoAu3", "space_group": "P4/mmm", "property": "magnetocrystalline anisotropy and orbital moments", "method": {"name": "r²SCAN with spin–orbit coupling, in the projected form, by second variation, summed by tetrahedra", "program": "dft", "known_error": "On 20 ferromagnetic metals in our tests, given their measured structures and orders, it had the measured easy direction for 16 and the anisotropy constant within a factor of two for 10, but another order can reverse its sign. r²SCAN has no unique form for spins that can tilt. On 60 random magnets with small cells, in the DFT code but with smearing, older PAW data and coarser k-meshes, the spin–orbit part in its multicollinear form, which we trust less, differed from the projected form's by a median of 21%, and had the other sign for 6. In the projected form, second variation came within 10% of self-consistent runs for 56 of the 58 of those that had both."}, "notes": ["With so heavy an element, second variation can be a third off a self-consistent result.", "The anisotropy is for 0 K, and includes the dipolar energy. We haven't tested the orbital moments against measurements.", "An element's sites are numbered as they come in the structure.", "The remaining notes are on the crystal's structure and ground state.", "r²SCAN puts the magnetic metals Cr, Fe and Co too low in energy beside many of their compounds, so one that has been made can seem unstable, most of all where that element is among its competing phases.", "r²SCAN can give a metal moments that are too large, or that the real one lacks, and can choose the wrong order."], "structure": {"cell": {"a": 3.318, "c": 13.436}, "sites": [["Sc", "2g", 0, 0, 0.1124], ["Sc", "2g", 0, 0, 0.3705], ["Co", "1c", 0.5, 0.5, 0], ["Au", "1d", 0.5, 0.5, 0.5], ["Au", "2h", 0.5, 0.5, 0.2413]], "relaxed_in": "r²SCAN", "starting_structure": "a calculated one from the Alexandria database"}, "values": {"anisotropy_constant_MJ_per_m3": -0.34, "anisotropy_energy_meV_per_magnetic_atom": -0.31, "easy_plane_at_right_angles_to": "c", "direction_is_clear_of_the_k_point_error": true, "spin_magnetisation_T": 0.06, "orbital_moments_μB": {"spins along c": {"Sc1": -0.007, "Co": 0.052}, "spins along a": {"Sc1": -0.013, "Co": 0.058}}}, "ground_state": {"method": "r²SCAN", "program": "dft", "energy_above_hull_meV_per_atom": 10, "magnetic_order": "ferromagnetic"}, "notes_on_the_results": {"notes": ["Spin–orbit coupling is added to the collinear state by second variation. In r²SCAN the spin moments within atomic spheres are Sc1 −0.19, Co 1.55 μB.", "The spins lie in the plane at right angles to c. Along c they cost 0.309 meV per magnetic atom more, so K = −0.335 MJ/m³, to within about 0.075 from the k-points and how they are summed.", "In meV per magnetic atom, the energy along a less that along c is made of −0.253 from spin–orbit coupling in second variation with smearing, −0.048 from removing the smearing and −0.008 from the dipolar fields between the atoms (without a sample's shape). Half the change in each element's spin–orbit energy is Sc −0.023, Co −0.014, Au +0.192. That splits what two elements cause together equally between them, and would add up to the first part if second order were exact. Here the shares add up to +0.155, which is far from it, so they are at best a rough guide to which element causes the anisotropy.", "Orbital moments are means over a site's atoms, projected on orthogonalised (Löwdin) atomic orbitals, in second variation, and positive where parallel to the atom's spin.", "The anisotropy field 2|K|/M would be 14.8 T, but no field, magnetic hardness or energy product is given as a value where μ₀M is under 0.2 T.", "The dipolar part is summed over the spin density of the run without spin–orbit coupling. It leaves out each atom's field on itself, taking an atom to be all the points that lie nearest to it.", "In its projected form, r²SCAN sees the spin density only along the direction that is being tested, so a tilt of the spins away from that direction has no exchange field.", "By the DFT code's own check, second variation's spin–orbit part may be off even in sign, through terms of higher order in the coupling or too coarse a k-mesh.", "The finest k-mesh has 9,801 points. The directions' energies are summed on it by tetrahedra, which have no smearing but converge more slowly with the k-mesh. The density, the spin and orbital moments and the elements' shares have a Gaussian smearing of 0.1 eV. The PAW data and the cutoff, of 561 eV, are the defaults of the DFT code."]}, "run_times": {"this_property": ["r²SCAN single point (8 atoms, 363 k-points, spin-polarised): 27 s on 4 vCPUs (Intel Xeon).", "NumPy and SciPy, dipolar sum over the spin density: 5 s on 4 vCPUs (Intel Xeon).", "r²SCAN single point with force-theorem magnetic anisotropy, continued from the converged state, 2 runs (8 atoms, 363 k-points, spin-polarised): 3.5 min (2,904-point k-mesh for the non-self-consistent bands) and 5.8 min (9,801-point k-mesh for the non-self-consistent bands) on 4 vCPUs (Intel Xeon).", "Together these used 39 vCPU-minutes."]}}